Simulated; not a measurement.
{"formula": "Ba2Mg2P3", "space_group": "C2/m", "property": "electronic permittivity and Born charges", "method": {"name": "HSE06 perturbation theory, with the ions held, on the structure from r²SCAN+rVV10", "program": "dft", "known_error": "In our tests of HSE06 on 19 crystals without moments, the electronic permittivity was typically 2% from the measured one, and at worst 35% too low."}, "notes": ["The structure's stability wasn't tested in HSE06."], "caution": "Some of these results are doubtful; see the notes after them.", "values": {"electronic_permittivity": null, "refractive_index": null, "principal_refractive_indices": null, "birefringence": null, "reflectance_below_the_gap": null, "electronic_polarisability_Å3_per_formula_unit": null, "electronic_permittivity_tensor": null, "born_charges_e": null}, "structure": {"cell": {"a": 16.859, "b": 4.404, "c": 12.361, "beta": 126.41}, "sites": [["Ba", "4i", 0.1146, 0, 0.4621], ["Ba", "4i", 0.2272, 0, 0.8285], ["Mg", "4i", 0.0859, 0, 0.1501], ["Mg", "4i", 0.4644, 0, 0.1821], ["P", "4i", 0.1073, 0, 0.9564], ["P", "4i", 0.3529, 0, 0.7095], ["P", "4i", 0.4385, 0, 0.3881]], "relaxed_in": "r²SCAN+rVV10", "starting_structure": "a calculated one from the Alexandria database"}, "ground_state": {"method": "r²SCAN+rVV10", "program": "dft", "energy_above_hull_meV_per_atom": 11, "magnetic_order": "none"}, "notes_on_the_results": {"notes": ["Those differ slightly, which adds to the error of any difference between the runs, and can by itself fail a check.", "The numbers that follow are only as calculated, and are too unsure to count as results. The response to a field didn't converge with the k-points of our usual mesh, and no finer one was run.", "Electronic permittivity ε∞, with the ions held: 7.23 along b, and from 7.38 to 7.55 in the plane of a and c, with a mean of 7.39. Well below the gap and above the vibrations, the mean gives a refractive index of 2.718, and the birefringence is 0.057.", "Born charges in e, as means over directions, with their range over an element's sites: Ba +2.55 to +2.75, Mg +1.74 to +1.75, P −3.15 to −2.51.", "Where the gap without exact exchange is narrow or closed, as it is here, HSE06's electronic permittivity can be far off.", "The remaining notes are on the crystal's structure and ground state.", "At its size, the gap in r²SCAN+rVV10 is typically 20 to 40% too narrow, by our tests, and can be under half the real one."]}, "run_times": {"this_property": ["HSE06 single point (14 atoms, 24 k-points): 27 s on 16 vCPUs (Intel Xeon).", "HSE06 DFPT permittivity and Born charges with their ground state (14 atoms, 24 k-points): 8.4 min on 32 vCPUs (Intel Xeon).", "r²SCAN DFPT permittivity and Born charges with their ground state (14 atoms, 24 k-points): 32 s on 16 vCPUs (AMD EPYC).", "r²SCAN DFPT permittivity and Born charges with their ground state (14 atoms, 120 k-points, 540-point k-mesh for the density and further k-points of its own for the field's response): 2.5 min on 16 vCPUs (AMD EPYC).", "Together these used 5.4 vCPU-hours."]}}